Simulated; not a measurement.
{"material": "amorphous La₂Si₂O₇ on monolayer WSe₂", "family": "amorphous insulators on monolayer channels", "design": {"channel": "WSe2", "host": "Si", "guest": "La", "share": 0.5, "nitrogen": 0}, "what": "one periodic stack of amorphous La₂Si₂O₇ and monolayer WSe₂, with two interfaces", "formula": "La22W12H8O81Se24Si22", "method": "A stack is periodic, with one perfect trigonal prismatic sheet of 12 formula units between the two faces of a film of the insulator. The film was melted and quenched alone by the learned potential PET-MAD, with every mass set to 25 u, and four hydrogens on each face, which extra anions balance (two H₂O in an oxide). Restraints kept it within 21 Å, the anions apart, and each hydrogen on an anion near its face. That potential, with D3's dispersion, laid the sheet on the film and set the stack's height. Then r²SCAN+rVV10 relaxed its atoms for up to about eight steps at Γ, and r²SCAN at one other k-point lined up the sheet and the film's middle by the potentials at their atoms. The insulator's edges are medians over 6 cells of the glass alone, which PET-MAD quenched and r²SCAN relaxed. They are from PBE0 with 1/ε∞ of exact exchange, in one snapshot of PET-MAD's zero-point and 300 K vibrations. The sheet is cut from the 2H crystal, as r²SCAN+rVV10 relaxes that. Its edges are the free sheet's in HSE06, each moved as spin–orbit coupling moves r²SCAN's. The code is our DFT code, but for the crystal, the spin–orbit shifts and the glass's ε∞, which are VASP's.", "check_against_measurements": {"summary": "This method failed its check, against 20 barriers for holes by photoemission on MoS₂ and WS₂ of one or more layers. A change of insulator was 1.31 eV off (root mean square), where 0.5 was allowed and predicting no change gives 1.28. The values were 1.0 eV off, and the worst, one each of TiO₂ and ZnO, 2.5 eV. Three changes of channel on silica were 0.95 eV off, against 0.57. Six conduction edges by internal photoemission were from 0.4 eV too low to 1.4 eV too high. These figures are from before hydrogen was tethered to the anions in the melt. The channel's gap, which the barrier for electrons subtracts, is unchecked, as are the density, the permittivity and the bonds.", "properties": {}}, "caveats": ["The barriers rest on the dipoles of the film's faces, which the potential and the assumed amount of hydrogen set, and the standard errors leave that out. The potential feels no long-range field, and nothing keeps a film unpolarised. So a stack's barriers are for the film's middle, between faces whose own can differ by 2 eV. An insulator that is grown on a sheet may meet it quite differently, and its screening of the sheet's gap isn't included.", "A stack has a gap if r²SCAN gives it over 0.3 eV at its one k-point. The others are averaged in, and the mean is unsound if they are the majority.", "By our own rule, a cell is partly crystallised if its cations' strongest Bragg peak is over half a perfect crystal's. Glassy ones have 0.15 to 0.4 of it, and some lie between.", "The hybrid's gaps of these glasses can miss those of real films by about 2 eV either way. Silica's is 9.9 eV against a measured 8.9 (Afanas'ev and Stesmans, 2000).", "The quick quench leaves defects in some films, such as molecules of water, or silicon with under four anions."], "against_photoemission": "This very pair wasn't compared. In the check's SiO₂ on multilayer WSe₂, the insulator's conduction edge over the channel's valence edge is 0.41 eV below one group's measured value. This design may miss by another amount.", "this_stack": {"electron_barrier_ev": 1.928, "hole_barrier_ev": 3.063, "r2scan_gap_at_one_k_point_ev": 2.295}, "mean_of_all_stacks": {"electron_barrier_ev": 2.345, "hole_barrier_ev": 2.643, "percent_with_a_gap": 100.0}, "partly_crystallised": false, "strongest_bragg_peak_of_the_cations": 0.182, "closest_pair_across_without_hydrogen": {"atoms": "Se–O", "angstrom": 3.22}, "hydrogens_on_no_anion": 0, "oxygens_with_two_or_more_hydrogens": 1, "silicons_with_under_four_anions": 0, "quench_ps": 15.0, "structure_from_learned_potential": {"lattice_angstrom": [[11.424, 0.0, 0.0], [-5.712, 9.894, 0.0], [0.0, 0.0, 26.532]], "sites_fractional": [["W", 0.1665, 0.6771, 0.0517], ["Se", 0.8331, 0.3443, 0.989], ["Se", 0.8331, 0.3436, 0.1143], ["W", 0.3329, 0.0104, 0.052], ["Se", 0.9998, 0.6771, 0.9889], ["Se", 0.0004, 0.6773, 0.1146], ["W", 0.1667, 0.1774, 0.0522], ["Se", 0.8341, 0.8452, 0.9913], ["Se", 0.8342, 0.8469, 0.1125], ["W", 0.3331, 0.5102, 0.0522], ["Se", 0.0012, 0.1785, 0.9888], ["Se", 0.9995, 0.178, 0.1146], ["W", 0.4994, 0.8434, 0.0515], ["Se", 0.1671, 0.5104, 0.989], ["Se", 0.1661, 0.5105, 0.1146], ["W", 0.4991, 0.3437, 0.0525], ["Se", 0.1675, 0.0112, 0.9891], ["Se", 0.1669, 0.0107, 0.115], ["W", 0.6642, 0.6755, 0.0521], ["Se", 0.3334, 0.3437, 0.9895], ["Se", 0.3324, 0.3435, 0.1157], ["W", 0.8332, 0.0145, 0.0514], ["Se", 0.4995, 0.6761, 0.989], ["Se", 0.4995, 0.6777, 0.1148], ["W", 0.6661, 0.1774, 0.0516], ["Se", 0.3329, 0.8439, 0.9889], ["Se", 0.3333, 0.8434, 0.1145], ["W", 0.8335, 0.5108, 0.0519], ["Se", 0.4989, 0.1777, 0.9896], ["Se", 0.4998, 0.1767, 0.1148], ["W", 0.0031, 0.8444, 0.0519], ["Se", 0.6658, 0.5098, 0.9895], ["Se", 0.6671, 0.5109, 0.1149], ["W", 0.9999, 0.3441, 0.0517], ["Se", 0.6655, 0.0111, 0.9885], ["Se", 0.6658, 0.0108, 0.1142], ["O", 0.4742, 0.4173, 0.7278], ["O", 0.7912, 0.1426, 0.6936], ["O", 0.2418, 0.1117, 0.7582], ["O", 0.0788, 0.3275, 0.263], ["O", 0.1487, 0.1254, 0.3457], ["O", 0.4948, 0.9203, 0.5548], ["O", 0.5993, 0.5477, 0.6418], ["La", 0.7548, 0.2691, 0.6083], ["La", 0.2446, 0.8969, 0.7989], ["O", 0.7387, 0.6947, 0.7918], ["Si", 0.4735, 0.5071, 0.6832], ["O", 0.3831, 0.0322, 0.4999], ["O", 0.9492, 0.0582, 0.7357], ["O", 0.5168, 0.1502, 0.4145], ["Si", 0.8097, 0.9631, 0.6098], ["O", 0.4485, 0.6092, 0.55], ["La", 0.6301, 0.0877, 0.8245], ["La", 0.0051, 0.2326, 0.5303], ["O", 0.1769, 0.2615, 0.5807], ["O", 0.1578, 0.0328, 0.8466], ["O", 0.0529, 0.0224, 0.5135], ["Si", 0.7428, 0.6356, 0.446], ["O", 0.6032, 0.9109, 0.4088], ["O", 0.8137, 0.7406, 0.2211], ["Si", 0.3275, 0.3219, 0.435], ["O", 0.3302, 0.4342, 0.6506], ["O", 0.6541, 0.1682, 0.5213], ["O", 0.0604, 0.3413, 0.3582], ["O", 0.4737, 0.6697, 0.4567], ["La", 0.77, 0.3043, 0.4451], ["Si", 0.9515, 0.1928, 0.7157], ["La", 0.4588, 0.2075, 0.7172], ["O", 0.5218, 0.9594, 0.6774], ["La", 0.0535, 0.6109, 0.6259], ["La", 0.6175, 0.8754, 0.4967], ["La", 0.8919, 0.7749, 0.5516], ["O", 0.2952, 0.7532, 0.6418], ["O", 0.0636, 0.5384, 0.3047], ["O", 0.7274, 0.4868, 0.445], ["Si", 0.2024, 0.2828, 0.6411], ["O", 0.7899, 0.7443, 0.8811], ["Si", 0.1119, 0.3923, 0.4162], ["La", 0.0375, 0.0037, 0.4288], ["O", 0.4046, 0.2708, 0.8288], ["O", 0.1585, 0.2493, 0.8189], ["O", 0.6419, 0.3324, 0.7821], ["Si", 0.4856, 0.5715, 0.4972], ["Si", 0.737, 0.5348, 0.6435], ["O", 0.4884, 0.6515, 0.6976], ["Si", 0.0648, 0.4755, 0.7576], ["O", 0.2361, 0.1094, 0.2567], ["O", 0.9493, 0.9649, 0.618], ["Si", 0.7616, 0.0219, 0.4028], ["O", 0.5096, 0.2496, 0.3108], ["O", 0.9615, 0.3932, 0.5796], ["O", 0.244, 0.9437, 0.4144], ["La", 0.3378, 0.3149, 0.294], ["Si", 0.666, 0.9831, 0.7023], ["O", 0.3212, 0.7881, 0.7407], ["O", 0.7, 0.3915, 0.6704], ["O", 0.7669, 0.153, 0.3771], ["O", 0.8629, 0.4326, 0.3724], ["O", 0.2279, 0.5434, 0.4144], ["O", 0.4233, 0.8602, 0.8444], ["O", 0.2824, 0.9575, 0.6862], ["Si", 0.2051, 0.8398, 0.3642], ["O", 0.1429, 0.8987, 0.3225], ["La", 0.645, 0.4363, 0.3534], ["O", 0.8218, 0.0991, 0.5866], ["O", 0.8312, 0.0532, 0.4595], ["Si", 0.2452, 0.1722, 0.8146], ["O", 0.9711, 0.964, 0.2783], ["La", 0.9023, 0.1372, 0.2983], ["O", 0.8641, 0.6589, 0.6737], ["La", 0.4835, 0.7366, 0.6172], ["O", 0.0181, 0.8244, 0.7655], ["O", 0.4061, 0.3854, 0.3841], ["Si", 0.5679, 0.3264, 0.836], ["O", 0.7217, 0.8399, 0.5701], ["La", 0.7873, 0.7677, 0.313], ["O", 0.6525, 0.6326, 0.4962], ["O", 0.078, 0.6936, 0.3791], ["Si", 0.1301, 0.4406, 0.3062], ["O", 0.5909, 0.2287, 0.8729], ["O", 0.1682, 0.2879, 0.4379], ["O", 0.4042, 0.412, 0.4843], ["La", 0.433, 0.6828, 0.7821], ["O", 0.6849, 0.6572, 0.3933], ["Si", 0.9682, 0.5687, 0.3426], ["O", 0.6437, 0.4848, 0.8549], ["Si", 0.3507, 0.8642, 0.6876], ["O", 0.8512, 0.9735, 0.3706], ["O", 0.8004, 0.0323, 0.8579], ["O", 0.4546, 0.0583, 0.7757], ["O", 0.9928, 0.3544, 0.4572], ["La", 0.4265, 0.6817, 0.3708], ["La", 0.5426, 0.0682, 0.326], ["La", 0.0648, 0.9451, 0.693], ["O", 0.9703, 0.3053, 0.7564], ["O", 0.8672, 0.6124, 0.3167], ["O", 0.8023, 0.5391, 0.5882], ["La", 0.8381, 0.5647, 0.7594], ["O", 0.2146, 0.5065, 0.7716], ["O", 0.2919, 0.5132, 0.3096], ["O", 0.7102, 0.9065, 0.6598], ["O", 0.2415, 0.1681, 0.6554], ["Si", 0.6606, 0.6334, 0.845], ["O", 0.5657, 0.5352, 0.2907], ["O", 0.6907, 0.0623, 0.2763], ["O", 0.0012, 0.5378, 0.7967], ["O", 0.0334, 0.5216, 0.702], ["Si", 0.3735, 0.076, 0.4416], ["La", 0.9181, 0.9366, 0.8156], ["La", 0.225, 0.065, 0.5722], ["O", 0.5263, 0.6397, 0.8517], ["O", 0.0643, 0.2591, 0.6702], ["O", 0.6457, 0.9326, 0.7587], ["O", 0.8899, 0.7659, 0.4595], ["Si", 0.1257, 0.0227, 0.2983], ["O", 0.0907, 0.8309, 0.5901], ["O", 0.5919, 0.7888, 0.3013], ["O", 0.4705, 0.1325, 0.5897], ["Si", 0.5029, 0.0639, 0.543], ["O", 0.3036, 0.1709, 0.4487], ["O", 0.3424, 0.8444, 0.3482], ["H", 0.8874, 0.8261, 0.2097], ["H", 0.5365, 0.5975, 0.2793], ["H", 0.6147, 0.8737, 0.2841], ["H", 0.7655, 0.6897, 0.1916], ["H", 0.8315, 0.0634, 0.8918], ["H", 0.1831, 0.3348, 0.8023], ["H", 0.4222, 0.8258, 0.8777], ["H", 0.7774, 0.7531, 0.9167]]}, "structure_after_r2scan": {"lattice_angstrom": [[11.424, 0.0, 0.0], [-5.712, 9.894, 0.0], [0.0, 0.0, 26.532]], "sites_fractional": [["W", 0.1372, 0.7337, 0.0481], ["Se", 0.8027, 0.4008, 0.9846], ["Se", 0.8025, 0.3998, 0.1109], ["W", 0.3026, 0.0675, 0.0481], ["Se", 0.9704, 0.7337, 0.9854], ["Se", 0.9707, 0.7341, 0.1107], ["W", 0.1356, 0.2332, 0.0482], ["Se", 0.8032, 0.902, 0.9861], ["Se", 0.8034, 0.9026, 0.1108], ["W", 0.303, 0.567, 0.0482], ["Se", 0.97, 0.2344, 0.9849], ["Se", 0.9692, 0.2341, 0.1111], ["W", 0.4698, 0.9005, 0.0479], ["Se", 0.1368, 0.5672, 0.985], ["Se", 0.1363, 0.5668, 0.1111], ["W", 0.4677, 0.3985, 0.0485], ["Se", 0.1362, 0.0675, 0.9848], ["Se", 0.1363, 0.0672, 0.1114], ["W", 0.6357, 0.7342, 0.0485], ["Se", 0.3024, 0.3997, 0.9852], ["Se", 0.3017, 0.3997, 0.1114], ["W", 0.8027, 0.0687, 0.0479], ["Se", 0.4695, 0.7334, 0.985], ["Se", 0.4693, 0.7342, 0.1113], ["W", 0.6354, 0.234, 0.0476], ["Se", 0.303, 0.9009, 0.9849], ["Se", 0.3035, 0.9008, 0.1109], ["W", 0.8032, 0.5667, 0.0481], ["Se", 0.4685, 0.2339, 0.9847], ["Se", 0.4691, 0.2327, 0.1113], ["W", 0.9706, 0.9013, 0.0481], ["Se", 0.6344, 0.5654, 0.9862], ["Se", 0.6353, 0.5661, 0.1107], ["W", 0.9695, 0.4007, 0.0479], ["Se", 0.6358, 0.0676, 0.9845], ["Se", 0.6359, 0.0678, 0.1107], ["O", 0.4803, 0.4045, 0.7305], ["O", 0.8009, 0.1263, 0.697], ["O", 0.2501, 0.0969, 0.7626], ["O", 0.0905, 0.3123, 0.2641], ["O", 0.1524, 0.1052, 0.3452], ["O", 0.5003, 0.9002, 0.5544], ["O", 0.6077, 0.5305, 0.6437], ["La", 0.7562, 0.2469, 0.61], ["La", 0.2526, 0.8764, 0.8017], ["O", 0.7527, 0.6754, 0.7972], ["Si", 0.4817, 0.4924, 0.6845], ["O", 0.391, 0.015, 0.4987], ["O", 0.9595, 0.0421, 0.7389], ["O", 0.5248, 0.1359, 0.4136], ["Si", 0.8171, 0.9454, 0.6123], ["O", 0.4555, 0.5894, 0.5524], ["La", 0.6304, 0.056, 0.8329], ["La", 0.0113, 0.2175, 0.5325], ["O", 0.1836, 0.2454, 0.5828], ["O", 0.1713, 0.0126, 0.8511], ["O", 0.0613, 0.004, 0.5149], ["Si", 0.7497, 0.6217, 0.4456], ["O", 0.6131, 0.8959, 0.4097], ["O", 0.7906, 0.7277, 0.2154], ["Si", 0.3353, 0.3072, 0.4356], ["O", 0.3381, 0.4197, 0.6521], ["O", 0.6635, 0.1436, 0.5187], ["O", 0.0675, 0.3264, 0.3589], ["O", 0.4802, 0.656, 0.4591], ["La", 0.7758, 0.2877, 0.444], ["Si", 0.9609, 0.1765, 0.7188], ["La", 0.4682, 0.1955, 0.7231], ["O", 0.5319, 0.947, 0.6798], ["La", 0.061, 0.5951, 0.6264], ["La", 0.6309, 0.8629, 0.4973], ["La", 0.902, 0.7621, 0.5518], ["O", 0.3038, 0.7403, 0.6439], ["O", 0.0696, 0.5223, 0.3039], ["O", 0.7332, 0.4722, 0.4444], ["Si", 0.2111, 0.2673, 0.6431], ["O", 0.7959, 0.7367, 0.8869], ["Si", 0.1184, 0.3767, 0.4172], ["La", 0.0447, 0.9886, 0.4293], ["O", 0.4157, 0.2548, 0.8335], ["O", 0.1655, 0.2272, 0.8263], ["O", 0.6524, 0.3304, 0.7854], ["Si", 0.4938, 0.5569, 0.4988], ["Si", 0.7462, 0.5194, 0.6448], ["O", 0.4988, 0.6383, 0.6984], ["Si", 0.0772, 0.4608, 0.7586], ["O", 0.2389, 0.0979, 0.255], ["O", 0.9568, 0.9475, 0.6206], ["Si", 0.7716, 0.0055, 0.4024], ["O", 0.5147, 0.2327, 0.3111], ["O", 0.9633, 0.3729, 0.5803], ["O", 0.2515, 0.9296, 0.413], ["La", 0.34, 0.2996, 0.2947], ["Si", 0.6748, 0.9675, 0.7052], ["O", 0.3338, 0.7742, 0.743], ["O", 0.7082, 0.3742, 0.6709], ["O", 0.7769, 0.1366, 0.3765], ["O", 0.8682, 0.4183, 0.371], ["O", 0.2333, 0.5286, 0.4155], ["O", 0.4257, 0.8317, 0.8484], ["O", 0.294, 0.9453, 0.6902], ["Si", 0.2132, 0.825, 0.3631], ["O", 0.1593, 0.8861, 0.3191], ["La", 0.6498, 0.4203, 0.3534], ["O", 0.829, 0.0814, 0.5889], ["O", 0.8438, 0.0364, 0.4589], ["Si", 0.2563, 0.1539, 0.8197], ["O", 0.9768, 0.9432, 0.2773], ["La", 0.9107, 0.1204, 0.2971], ["O", 0.8729, 0.6422, 0.6758], ["La", 0.4908, 0.7217, 0.6181], ["O", 0.0291, 0.8094, 0.7682], ["O", 0.4119, 0.3705, 0.3842], ["Si", 0.5808, 0.3151, 0.8404], ["O", 0.7297, 0.8235, 0.572], ["La", 0.7904, 0.7509, 0.3108], ["O", 0.6614, 0.6204, 0.4965], ["O", 0.0822, 0.6804, 0.3775], ["Si", 0.1376, 0.426, 0.3073], ["O", 0.6084, 0.2169, 0.8755], ["O", 0.1759, 0.2732, 0.4385], ["O", 0.4142, 0.3978, 0.4846], ["La", 0.4428, 0.6633, 0.7832], ["O", 0.6912, 0.6427, 0.3926], ["Si", 0.9735, 0.5542, 0.341], ["O", 0.6495, 0.4699, 0.8634], ["Si", 0.3612, 0.8507, 0.6899], ["O", 0.8586, 0.955, 0.3695], ["O", 0.8385, 0.0478, 0.8549], ["O", 0.4657, 0.0445, 0.7821], ["O", 0.9982, 0.3375, 0.458], ["La", 0.4344, 0.667, 0.3728], ["La", 0.5483, 0.0513, 0.3247], ["La", 0.0753, 0.9321, 0.6951], ["O", 0.983, 0.2907, 0.7593], ["O", 0.8735, 0.5977, 0.3139], ["O", 0.8137, 0.5287, 0.5895], ["La", 0.8525, 0.5506, 0.7606], ["O", 0.2269, 0.4902, 0.7713], ["O", 0.2995, 0.5006, 0.311], ["O", 0.7174, 0.89, 0.6623], ["O", 0.252, 0.1536, 0.6573], ["Si", 0.671, 0.619, 0.8501], ["O", 0.5703, 0.518, 0.2902], ["O", 0.6993, 0.0474, 0.2754], ["O", 0.0186, 0.5275, 0.7981], ["O", 0.0419, 0.5051, 0.7033], ["Si", 0.381, 0.0609, 0.4408], ["La", 0.9325, 0.9199, 0.819], ["La", 0.2356, 0.0499, 0.5735], ["O", 0.5384, 0.6296, 0.8547], ["O", 0.0732, 0.2419, 0.673], ["O", 0.6518, 0.9144, 0.7615], ["O", 0.8974, 0.7516, 0.4589], ["Si", 0.1322, 0.0058, 0.297], ["O", 0.0995, 0.8171, 0.5921], ["O", 0.5952, 0.7726, 0.3019], ["O", 0.4848, 0.1178, 0.5881], ["Si", 0.5115, 0.0448, 0.5414], ["O", 0.3115, 0.1559, 0.4487], ["O", 0.3504, 0.8267, 0.3487], ["H", 0.8812, 0.7844, 0.2025], ["H", 0.5366, 0.5788, 0.2817], ["H", 0.6187, 0.8557, 0.2834], ["H", 0.7476, 0.6482, 0.1943], ["H", 0.9103, 0.1317, 0.8687], ["H", 0.1856, 0.3089, 0.8078], ["H", 0.4202, 0.7877, 0.8801], ["H", 0.7678, 0.7644, 0.9167]]}, "definitions": "The barrier for holes is the channel's valence edge less the insulator's, and that for electrons is the insulator's conduction edge less the channel's. By our own rule, the glass's valence edge passes over one filled level for every 20 anions, which in oxides usually puts it 0.2 to 0.7 eV under the highest, and with nitrogen can put it further. Its conduction edge passes over up to as many empty levels that are spread over fewer than ten atoms.", "run_times": ["r²SCAN and HSE06 on the channel in our DFT code, 2 runs (3 to 12 atoms): 24 to 45 s each on 16 vCPUs (AMD EPYC, Intel Xeon).", "melt, quench and vibrations of the glass with PET-MAD, 6 runs (99 atoms): 2,179 to 2,580 s each on 4 vCPUs (AMD EPYC).", "r²SCAN relaxation of the glass in our DFT code, 6 runs (99 atoms): 121 to 336 s each on 16 vCPUs (AMD EPYC, Intel Xeon).", "levels of the glass in our DFT code, once with HSE06 and twice with dielectric-dependent PBE0, 6 runs (99 atoms): 197 to 767 s each on 16 vCPUs (AMD EPYC, Intel Xeon).", "melt and quench of the film with PET-MAD, 16 runs (133 atoms): 1,903 to 3,085 s each on 4 vCPUs (AMD EPYC).", "relaxation of the sheet on the film with PET-MAD and D3, 16 runs (169 atoms): 377 to 664 s each on 4 vCPUs (AMD EPYC).", "r²SCAN+rVV10 relaxation of the stack in our DFT code, 16 runs (169 atoms): 89 to 166 s each on 16 vCPUs (AMD EPYC, Intel Xeon)."]}